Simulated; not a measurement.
{"conductor": "MoP (WC type)", "boundary": "(41-51) twin boundary", "disorientation_deg": 31, "series": ["The resistance of grain boundaries in MoP (WC type): twins by 180° about the boundary's normal", "The resistance of the (41-51) twin boundary in WC type conductors"], "method": "Landauer transmission at zero bias between two semi-infinite perfect crystals, from plane-wave PAW DFT in our DFT code, in r²SCAN, PBEsol and LAK (the meta-GGA of Lebeda, Aschebrock and Kümmel), all on one structure. The junction's potential comes from a slab of 160 atoms, with about 15 Å or more of each crystal, k-points that span 57 Å or more, Fermi–Dirac occupations at 300 K and no search for lower electronic states. Each crystal's potential comes from a bulk run of its own. The plane waves fade out smoothly around 450 eV in r²SCAN, 300 eV in PBEsol and 570 eV in LAK. The conductance per area, G, is averaged over the electrons' energies at 300 K, with the atoms at rest, and is summed over 520 inequivalent k-points in r²SCAN, which the program refined. With G₁ and G₂ the perfect crystals' ballistic conductances, the specific resistance is 1/G − (1/G₁ + 1/G₂)/2, a formula that takes the arriving electrons' directions to be randomised. 1 fΩ m² is 10⁻¹⁵ Ω m². In r²SCAN, PBEsol and LAK we left out the program's second self-consistent run, at 300 K and on refined k-points.", "structure_found_by": "The clean boundary is flat, ordered and at 0 K. 2,837 trials on interatomic potentials, ranked by the learned potential PET-MAD, proposed its forms, at the crystal's own composition. r²SCAN relaxed the best in a periodic bicrystal, whose boundaries are about 12 Å apart, and this is the lowest that ended soundly, or the simplest that ties with it. It was then set between two perfect crystals at r²SCAN's lattice, which were held at the offset of that bicrystal's grains, and r²SCAN relaxed the 18 Å between them again, in a slab with about 7 Å or more of each.", "tests": "On 15 ordered grain boundaries in 11 conductors, 25 Å of each crystal in the slab changed the resistance by at most 0.5%. Relaxing a region about 10 Å thicker around each of those boundaries changed its resistance by at most 2%. As a second code, SIESTA with TBtrans repeated 200 of our smaller ordered boundaries in PBEsol, on the same structures and by the same formula. Of those, 95 had a guest, and 183 were drawn at random. It gave no result on 2 more. Our DFT code's whole resistance differed from SIESTA's by a median 1.3%, and by at most 20%.", "lab_check": "We found no usable measurement of the resistance of a boundary or fault in such a compound. On elemental metals' clean boundaries this method missed its lab check, as in earlier studies, since real polycrystals resisted up to several times as much.", "results": {"r²SCAN": {"specific_resistance_fOhm_m2": 3.6, "conductance_per_fOhm_m2": 0.1907, "perfect_crystal's_ballistic_conductance_per_fOhm_m2": 0.609, "percent_of_channels_reflected": 68.7, "program's_estimate_of_the_k_sum's_error_in_the_conductance_percent": 0.8}, "PBEsol": {"specific_resistance_fOhm_m2": 3.26, "conductance_per_fOhm_m2": 0.2061, "perfect_crystal's_ballistic_conductance_per_fOhm_m2": 0.626, "percent_of_channels_reflected": 67.1, "program's_estimate_of_the_k_sum's_error_in_the_conductance_percent": 0.8}, "LAK": {"specific_resistance_fOhm_m2": 3.92, "conductance_per_fOhm_m2": 0.1782, "perfect_crystal's_ballistic_conductance_per_fOhm_m2": 0.593, "percent_of_channels_reflected": 69.9, "program's_estimate_of_the_k_sum's_error_in_the_conductance_percent": 0.8}}, "range_across_methods_as_percent_of_their_mean": 18.6, "resistivity_that_one_such_boundary_across_a_line_every_10_nm_would_add_uOhm_cm": {"r²SCAN": 36.0, "PBEsol": 32.6, "LAK": 39.2}, "copper_calculated_likewise": {"boundary": "Σ5 (210)[001] symmetric tilt boundary", "specific_resistance_fOhm_m2": {"r²SCAN": 0.142, "PBEsol": 0.14, "LAK": 0.146}, "this_boundary's_over_that": {"r²SCAN": 25, "PBEsol": 23, "LAK": 27}}, "the_boundary": {"about": "In r²SCAN, for the clean boundary in the periodic bicrystal. A bond joins unlike atoms within 3.07 Å. An atom is disturbed if its neighbours lie, as a root mean square, over a tenth of the shortest bond from their places in either grain.", "lattice_constants_A": [3.235, 3.235, 3.181], "energy_J_m2": 1.917, "excess_volume_A3_per_A2": 0.19, "repeat's_area_A2": 48.0, "the_boundary's_plane_is": "no mirror or glide plane", "disturbed_atoms_per_nm2": 41.6, "net_bonds_missing_per_nm2": 10.4, "shortest_distances_A": {"bicrystal": {"Mo–Mo": 2.73, "Mo–P": 2.28, "P–P": 2.27}, "bulk": {"Mo–Mo": 3.18, "Mo–P": 2.45, "P–P": 3.18}}}, "its_electrons": {"method": "r²SCAN", "percent_reflected_at_0.15_eV_below_the_Fermi_level_at_it_and_0.15_eV_above": [67, 69, 68], "least_and_most_Bader_charge_e": {"between_the_crystals": {"Mo": [0.53, 0.87], "P": [-0.96, -0.44]}, "in_the_lower_crystal": {"P": -0.81, "Mo": 0.81}}}, "structure": {"repeat_in_the_plane_A": [[4.5373, 0.0, 0.0], [1.306, 10.5851, 0.0]], "lower_crystal": {"fills_the_heights_below_A": 3.12, "vectors_A": [[4.5373, 0.0, 0.0], [1.306, 10.5851, 0.0], [2.3068, 2.1874, 0.6004]], "atoms_A": [["Mo", 4.48, 3.781, 4.471], ["P", 4.518, 5.721, 5.972]]}, "atoms_between_A": [["Mo", 5.711, 9.992, 3.279], ["P", 1.131, 7.559, 3.568], ["Mo", 2.173, 1.591, 3.878], ["P", 3.439, 9.743, 4.176], ["Mo", 4.48, 3.78, 4.475], ["P", 4.442, 1.344, 4.775], ["Mo", 2.245, 5.968, 5.067], ["P", 2.215, 3.53, 5.371], ["Mo", 4.548, 8.156, 5.665], ["P", 4.515, 5.722, 5.962], ["Mo", 2.325, 10.344, 6.284], ["P", 2.279, 7.908, 6.57], ["Mo", 3.329, 1.947, 6.876], ["P", 4.597, 10.096, 7.19], ["Mo", 1.098, 4.133, 7.474], ["P", 1.055, 1.697, 7.776], ["Mo", 3.405, 6.315, 8.059], ["P", 3.376, 3.887, 8.371], ["Mo", 1.19, 8.523, 8.68], ["P", 1.124, 6.084, 8.947], ["Mo", 2.124, 0.1, 9.29], ["P", 3.472, 8.265, 9.526], ["Mo", 4.501, 2.3, 9.856], ["P", 5.669, 10.455, 10.335], ["Mo", 2.198, 4.457, 10.451], ["P", 2.231, 2.047, 10.691], ["Mo", 4.547, 6.709, 10.997], ["Mo", 2.324, 8.77, 11.509], ["P", 4.425, 4.34, 11.532], ["P", 2.248, 6.411, 11.811], ["Mo", 1.17, 0.915, 12.439], ["P", 1.564, 3.401, 12.72], ["Mo", 4.736, 9.335, 13.128], ["P", 3.489, 1.207, 13.317], ["Mo", 2.538, 7.22, 13.919], ["P", 2.5, 9.595, 13.991], ["Mo", 4.796, 4.969, 14.241], ["P", 4.793, 7.403, 14.622], ["Mo", 2.44, 2.773, 14.854], ["P", 2.516, 5.17, 15.134], ["Mo", 0.087, 0.585, 15.455], ["P", 4.698, 3.036, 15.725], ["Mo", 3.677, 9.013, 16.108], ["P", 2.365, 0.84, 16.377], ["Mo", 1.376, 6.801, 16.678], ["P", 1.401, 9.25, 16.987], ["Mo", 3.604, 4.612, 17.251], ["P", 3.651, 7.047, 17.582], ["Mo", 1.271, 2.429, 17.867], ["P", 1.334, 4.861, 18.167], ["Mo", 3.51, 0.247, 18.485], ["P", 3.543, 2.681, 18.763], ["Mo", 2.517, 8.64, 19.085], ["P", 1.242, 0.492, 19.377], ["Mo", 4.749, 6.451, 19.688], ["P", 4.787, 8.886, 19.979], ["Mo", 2.438, 4.262, 20.274], ["P", 2.479, 6.698, 20.58], ["Mo", 4.668, 2.076, 20.868], ["P", 4.705, 4.508, 21.176]], "upper_crystal": {"fills_the_heights_above_A": 21.326, "vectors_A": [[-4.5373, 0.0, 0.0], [-1.306, -10.5851, 0.0], [-2.3068, -2.1874, 0.6004]], "atoms_A": [["Mo", 1.364, 6.804, 16.673], ["P", 1.325, 4.864, 18.174]]}}, "run_times": ["r²SCAN relaxation between two leads, in our DFT code (106 atoms): 20 s on one H100.", "r²SCAN transmission in our DFT code (160 atoms): 167 s on one H100.", "PBEsol transmission in our DFT code (160 atoms): 150 s on one H100.", "LAK transmission in our DFT code (160 atoms): 196 s on one H100."]}